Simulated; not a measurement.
{"formula": "Y3BiS6", "space_group": "R-3", "property": "relaxed structure and formation energy", "method": {"name": "r²SCAN+rVV10", "program": "dft"}, "notes": ["A learned potential took the relaxation's first steps, and DFT finished it. No distortion of lower symmetry was looked for, except any that an order of spins or orbitals brings, so the crystal may be unstable against one.", "The values with spin–orbit coupling rest on a further run, with no atom moved. All the others leave it out. In our tests on four compounds of Pb, formation energies lay 0.12 eV per atom below measured enthalpies on average without the coupling, and 0.03 below with it.", "The hull is built from a list of measured and predicted phases of these elements, in the same method. Most of those were relaxed by a learned potential and then loosely by DFT, which in a few left the potential's cell as it was.", "In our tests the cohesive energies of 22 transition metals missed by 0.4 eV per atom on average, and a compound carries its elements' errors in proportion.", "Without spin–orbit coupling, which lowers free atoms of Tl, Pb, Bi and Po, the cohesive energy is too high.", "A label such as Bi1 counts that element's sites, in the structure's order.", "The formation energy is relative to hcp Y (ferromagnetic in r²SCAN+rVV10, unlike the real metal; the moments lower that metal by about 40 meV per Y atom), rhombohedral Bi and orthorhombic S₈.", "Without spin–orbit coupling, the gap in r²SCAN+rVV10 of a compound of Pb, Bi or Po can be far wider than the real one, as it is in PbTe and Bi₂Te₃.", "With spin–orbit coupling a gap in r²SCAN+rVV10 is usually too narrow, so it needn't be nearer the real one than the gap without."], "values": {"formation_energy_eV_per_atom": -1.868, "energy_above_hull_meV_per_atom": 66, "cohesive_energy_eV_per_atom": 5.27, "band_gap_eV": 2.38, "gap_is_direct": false, "least_direct_gap_eV": 2.55, "density_g_per_cm3": 4.25, "volume_Å3_per_atom": 26.1, "magnetic_order": "none", "formation_energy_with_spin_orbit_eV_per_atom": -1.831, "band_gap_with_spin_orbit_eV": 1.75, "least_direct_gap_with_spin_orbit_eV": 1.97, "dimensions_of_bonding": 3, "is_polar": false, "nearest_neighbours_Å": {"Y–S": 2.7, "Bi–S": 2.74}, "neighbours": {"Y": "6 S at 2.70 to 2.84 Å", "Bi1": "6 S at 2.74 Å [BiS₆ octahedron, angles 81 to 99°]", "Bi2": "6 S at 2.78 Å [BiS₆ octahedron, angles 83 to 97°]", "S1": "3 Y (1 at 2.71, 1 at 2.78 and 1 at 2.84 Å) and 1 Bi at 2.78 Å", "S2": "3 Y (1 at 2.70, 1 at 2.73 and 1 at 2.78 Å) and 1 Bi at 2.74 Å"}, "lowest_mixture_of_other_formulas": [{"formula": "Y2S3", "space_group": "Pnma", "share_of_atoms": 0.75, "formation_energy_eV_per_atom": -2.427, "structure_is_from": "the Materials Project"}, {"formula": "Bi2S3", "space_group": "Pnma", "share_of_atoms": 0.25, "formation_energy_eV_per_atom": -0.454, "structure_is_from": "the Materials Project"}], "energy_above_that_mixture_meV_per_atom": 66}, "structure": {"cell": {"a": 11.461, "c": 13.767}, "sites": [["Y", "18f", 0.0485, 0.2691, 0.2053], ["Bi", "3a", 0, 0, 0], ["Bi", "3b", 0, 0, 0.5], ["S", "18f", 0.0175, 0.2175, 0.3984], ["S", "18f", 0.0308, 0.1927, 0.8688]], "relaxed_in": "r²SCAN+rVV10", "before_relaxation": {"source": "a calculated one from the Alexandria database", "space_group": "R-3", "cell": {"a": 11.559, "c": 13.863}, "sites": [["Y", "18f", 0.0481, 0.2689, 0.2056], ["Bi", "3a", 0, 0, 0], ["Bi", "3b", 0, 0, 0.5], ["S", "18f", 0.0195, 0.2194, 0.3993], ["S", "18f", 0.0307, 0.1923, 0.8679]]}}, "notes_on_the_results": {"notes": ["Through its 6 S, Y shares edges with 4 Y and 2 Bi, and corners with 4 Y (Y–S–Y 128 to 131°) and 2 Bi. Through its 6 S, each Bi shares edges with 6 Y, and corners with 6 Y.", "Another structure of this formula, one from Alexandria in space group P2_1/m, lies 45 meV per atom below the crystal. That structure has a formation energy of −1.912 eV per atom and 23.7 Å³ per atom, and is listed with 20 atoms in its primitive cell. On its own mesh of k-points, that structure's gap is 2.2 eV in r²SCAN+rVV10.", "The Y₂S₃ in the mixture lies 10 meV per atom below a measured form, which is in space group P2_1/m (COD 4030479).", "No moments survive from a start with parallel spins.", "The band gap is indirect, from the zone-boundary point k = (0.5, 0.5, 0) to Γ. The least direct gap lies at the zone-boundary point k = (0.5, 0.5, 0). Here k is in the reciprocal axes of the conventional cell."], "on_the_method": {"known_error": "On compounds with a large volume per atom in our tests, it missed measured formation enthalpies by 0.06 eV per atom and volumes by 1.7% on average. Its competing phases and elements may have used any of our builds. Put on one zero, their energies agreed within 0.13 meV per atom in nine of ten, but about one magnetic run in fifty ended in another state."}}, "run_times": {"relaxation_and_ground_state": ["The learned potential PET-MAD, first guess at the structure, which DFT may not use (20 atoms): 12 s on 4 vCPUs (AMD EPYC).", "r²SCAN+rVV10 single point, 2 runs (20 atoms): 8 s (3×3×3 k-mesh, spin-polarised) and 8 s (81 k-points) on 16 vCPUs (AMD EPYC).", "r²SCAN+rVV10 single point (20 atoms, 3×3×3 k-mesh): 12 s on 4 vCPUs (AMD EPYC).", "r²SCAN+rVV10 relaxation (20 atoms, 3×3×3 k-mesh, 5 steps): 11 s on 16 vCPUs (AMD EPYC).", "r²SCAN+rVV10 single point with band energies, 2 runs (20 atoms, 3×3×3 k-mesh): 7 s (bands at 12 k-points) and 11 s (bands at 35 k-points) on 16 vCPUs (AMD EPYC).", "r²SCAN+rVV10+SOC single point with band energies, 2 runs (20 atoms, 3×3×3 k-mesh): 17 s (bands at 10 k-points) and 17 s (with a search for the band edges over many further k-points) on 16 vCPUs (AMD EPYC).", "Together these used 23 vCPU-minutes."]}}